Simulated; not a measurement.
{"formula": "Ba3Sn2Sb4", "space_group": "C2/m", "property": "Bader charges", "method": {"name": "r²SCAN+rVV10, with Bader's analysis of the density", "program": "our DFT code", "known_error": "In our tests on over 100 crystals, our DFT code's and VASP's mean charges of an element differed by 0.01 e in the median, and by about 0.3 e at most, in perchlorates, where our DFT code's match a calculation with all the electrons."}, "notes": ["Sites are numbered by element in the order of the structure's list, and are given only where an element's atoms differ by 0.05 e or more.", "A Bader charge is not an oxidation state: in a salt it's usually smaller, and in an alloy it also counts how the atoms share the space.", "Our own script averages the atoms' charges, and gives any maximum of the density on a bond between two like atoms of a non-metal or metalloid to those atoms.", "Electrons between the atoms, as in an electride, count as an atom's unless the density has a maximum there.", "The values leave out spin–orbit coupling."], "caution": "The crystal's structure or ground state is in some doubt; see the notes after the results.", "structure": {"cell": {"a": 16.934, "b": 4.951, "c": 8.103, "beta": 103.8}, "sites": [["Ba", "2a", 0, 0, 0], ["Ba", "4i", 0.1329, 0, 0.5608], ["Sn", "4i", 0.3389, 0, 0.9934], ["Sb", "4i", 0.2239, 0, 0.2102], ["Sb", "4i", 0.4955, 0, 0.3175]], "relaxed_in": "r²SCAN+rVV10", "starting_structure": "a calculated one from the Alexandria database"}, "values": {"mean_charges_e": {"Ba": 1.29, "Sn": 0.15, "Sb": -1.05}, "charges_of_unlike_sites_e": {"Sb1": -0.98, "Sb2": -1.11}, "mean_basin_volumes_Å3": {"Ba": 30.1, "Sn": 31.0, "Sb": 44.4}}, "ground_state": {"method": "r²SCAN+rVV10", "program": "our DFT code", "energy_above_hull_meV_per_atom": 41, "magnetic_order": "none"}, "notes_on_the_results": {"notes": ["The remaining notes are on the crystal's structure and ground state.", "Another structure of this formula, one built by analogy with a form of Ba₃Si₂As₄, in space group C2/c, lies 36 meV per atom below the crystal."]}, "run_times": {"this_property": ["Our DFT code, r²SCAN+rVV10 single point with Bader charges (9 atoms, 270 k-points): 14 s on 16 vCPUs (AMD EPYC)."]}}